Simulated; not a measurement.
{"formula": "WCl6", "space_group": "P-3m1", "property": "large polarons", "method": {"name": "r²SCAN+rVV10, by Fröhlich's model and Feynman's solution of it, from the band masses, the Born charges and the vibrations at Γ, with the response to a field in r²SCAN", "program": "dft", "known_error": "In our tests on six simple semiconductors and halides, the electrons' coupling lay within 20% of the value that follows from measurements in five (listed by Devreese, arXiv:cond-mat/0004497) and was half of it in CuCl (whose measured phonon we took from memory), and holes, edges of d or f bands and compounds of Pb, Bi or Po weren't tested."}, "notes": ["Spin–orbit coupling is left out. Where the edge is made of the p, d or f levels of W, it can change a mass severalfold, and the other values change with the mass.", "Masses are in electron masses, at the polar phonons' energy from each band edge, and α is the Fröhlich coupling. The model leaves out short-range forces, which can trap a carrier whatever its α."], "caution": "The crystal's structure or ground state is in some doubt; see the notes after the results.", "structure": {"cell": {"a": 10.423, "c": 5.618}, "sites": [["W", "1a", 0, 0, 0], ["W", "2d", "1/3", "2/3", 0.4877], ["Cl", "6i", 0.1037, 0.8963, 0.2353], ["Cl", "6i", 0.2297, 0.7703, 0.7234], ["Cl", "6i", 0.437, 0.563, 0.2521]], "relaxed_in": "r²SCAN+rVV10", "starting_structure": "a calculated one from the Materials Project"}, "values": {"electron_frohlich_coupling": 1.63, "electron_polaron_binding_meV": 61, "electron_polaron_mass_m_e": 1.5, "hole_frohlich_coupling": 2.11, "hole_polaron_binding_meV": 79, "hole_polaron_mass_m_e": 3.0, "mean_longitudinal_polar_phonon_meV": 36}, "ground_state": {"method": "r²SCAN+rVV10", "program": "dft", "energy_above_hull_meV_per_atom": 0, "magnetic_order": "none"}, "notes_on_the_results": {"notes": ["ε∞ is 4.55 and ε₀ is 6.94, and 1/ε∞ − 1/ε₀, as a mean over directions, is 0.0758. The longitudinal polar modes that screen most lie between 22 and 48 meV.", "Electrons, at Γ: the conductivity mass is 1.1, and α uses ⟨√m⟩² = 1.2. Summed over the polar modes, α is 1.63, and with a mean phonon of 36 meV the length √(ħ/2mω) is 9.4 Å. The polaron is bound by 60.7 meV, and its mass is 1.5.", "Holes, at Γ: the conductivity mass is 2.0, and α uses ⟨√m⟩² = 2.0, over 2 bands. Summed over the polar modes, α is 2.11, and with a mean phonon of 36 meV the length √(ħ/2mω) is 7.2 Å. The polaron is bound by 78.9 meV, and its mass is 3.0. The bands' mixing, which is left out, would make the polaron heavier.", "The remaining notes are on the crystal's structure and ground state.", "In our tests on crystals of molecules, so narrow a gap in r²SCAN+rVV10 was typically 25 to 40% narrower than HSE06's."]}, "run_times": {"this_property": ["r²SCAN+rVV10 finite-difference Γ-point phonons with their ground state (21 atoms, 36 k-points): 9.6 min on 16 vCPUs (Intel Xeon).", "r²SCAN DFPT permittivity and Born charges with their ground state (21 atoms, 36 k-points, 6×6×6 k-mesh for the field's response in a reduced basis): 5.8 min on 16 vCPUs (Intel Xeon).", "r²SCAN+rVV10 single point with band energies (21 atoms, 36 k-points, bands at 56 k-points): 14 s on 16 vCPUs (Intel Xeon).", "Together these used 4.2 vCPU-hours."]}}